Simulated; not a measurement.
{"reaction": "Fe(chd)(CO)3 → Fe(chd)(CO)2 + CO", "what": "Loss of CO from tricarbonyl(1,3-cyclohexadiene)iron as a neutral molecule, in the gas", "ligands": {"chd": "1,3-cyclohexadiene", "CO": "carbonyl"}, "about": "Each species is calculated as one uncharged molecule in vacuum, in its lowest form found, whatever its form in a real solid, liquid or vapour. Molecules are chosen to fill series, and some have never been made.", "series": ["Loss of CO from Fe(CO)3Z (Z neutral) as a neutral molecule, in the gas"], "method": {"program": "Our DFT code, in Gaussian basis sets, with all electrons and scalar relativity (X2C).", "structures": "Shapes, conformers and spins were searched with the learned potential OrbMol-v2. The lowest few of each spin were then relaxed in PBE0-D3(BJ), which also gave the harmonic vibrations. That used x2c-TZVPPall on C and H, and the energies' basis on other atoms.", "energies": "Single points on those structures, each with a search for lower electronic states, in x2c-TZVPPall (quadruple zeta from K on) with added diffuse functions, and with no counterpoise correction. Open shells are unrestricted, and so is a singlet where that lowers it. Each species has the spin that is lowest in ωB97M-V, which is the main method. ωB97M(2) is a double hybrid. Its second-order term can fail badly for a partly filled d shell, above all in the first row.", "CCSD(T)": "On restricted Hartree–Fock orbitals, in x2c-TZVPPall, plus MP2's change on going to x2c-QZVPPall with added diffuse functions. Hf to Hg instead have cc-pwCVTZ-PP and cc-pwCVQZ-PP, with core potentials. The valence is correlated, with any shells just under it, and the rest is frozen. It isn't extrapolated to a complete basis.", "ωB97M-V in PySCF": "A repeat in a second code, PySCF, on the same structures, in def2-TZVPPD, which has core potentials beyond Kr and otherwise no relativity.", "thermal_terms": "An ideal gas at 1 bar, of rigid rotors with PBE0-D3(BJ)'s unscaled harmonic vibrations. The entropy of modes under about 100 cm⁻¹ is damped by Grimme's formula. Only one conformer counts, so entropies and free energies of floppy molecules are rough. All the methods share these terms, and the spin–orbit shift.", "charges_and_bond_orders": "Intrinsic charges and spin populations come from our DFT code's own form of intrinsic atomic orbitals, and bond orders are Wiberg–Mayer indices in similar orbitals.", "spin_orbit_coupling": "Only degenerate radicals' first-order lowering is counted, from their PBE0 orbitals, or for a free atom from our DFT code's built-in PBE atom."}, "check_against_measurements": "On 25 measured binding enthalpies of neutral ligands (mostly CO on transition metals, and amines and ethers on group 13), ωB97M-V is off by a mean of 13 kJ/mol (12%), and misses the marks that were set beforehand. Its changes between like molecules are 52% off, and 23 of the 27 clear ones have the right sign. The other methods' mean errors are PBE0-D3(BJ) 14% (a miss), r²SCAN-D4 17% (a miss), ωB97M(2) 27% (a miss), CCSD(T) 9.9% on 18. CCSD(T)'s leaves out 2 cases with a free Cu atom or opposed spins, withheld by a rule made after this check showed that such values can be far off.", "check_of_the_search": "Of 139 random reactions that were searched again, with 2.5 times the effort and other random starts, 0 of 263 species and 2 of 32 saddles came out over 4 kJ/mol lower. The largest fall in a barrier was 41 kJ/mol (13%). The reaction enthalpies moved by a mean of 0.1 kJ/mol (0.04%). That leaves out 1 whose repeat hadn't ended.", "doubts": ["Some of these results are doubtful; see the notes after them."], "products_less_reactants": {"enthalpy_at_298_K_kJ_per_mol": {"ωB97M-V": 172.1, "PBE0-D3(BJ)": 199.2, "r²SCAN-D4": 216.0, "ωB97M(2)": 234.5, "CCSD(T)": 184.5, "ωB97M-V in PySCF": 165.6}, "agreement": "The 6 values agree on its sign. They span 69 kJ/mol, or 40% of ωB97M-V's.", "its_parts_kJ_per_mol": {"ωB97M-V electronic energy": 181.1, "spin–orbit shift": 0.0, "PBE0-D3(BJ) zero-point energy": -12.4, "heating to 298 K": 3.5}, "PBE0-D3(BJ)_entropy_at_298_K_J_per_mol_K": 166, "ωB97M-V_Gibbs_energy_at_1_bar_kJ_per_mol": {"298 K": 123, "500 K": 88, "700 K": 54}, "D3(BJ)_dispersion's_part_of_PBE0's_value_kJ_per_mol": 10.9}, "the_broken_bond_in_PBE0-D3(BJ)": {"ligand": "CO", "distances_Å": {"Fe–C": 1.771}, "bond_order": 0.85, "relaxed_force_constant_N_per_m": 304, "ligand's_intrinsic_charge_e": -0.11, "ligand's_Bader_charge_e": -0.18, "electronic_energy_to_part_the_unrelaxed_fragments_kJ_per_mol": 221, "their_relaxation_afterwards_kJ_per_mol": {"the rest": -12, "the ligand": -2}}, "ceilings_on_the_rate": {"method": "A rough ceiling, as no path was searched: the equilibrium constant, times the rate at which the two products would rejoin if every collision of hard spheres 5 Å across did so, and at most kT/h. A barrier to rejoining, a change of spin or the need to line up makes the real rate lower, perhaps by powers of ten. It's the forward rate alone, in the high-pressure limit, so a small molecule at a reactor's pressure can be far slower, and a surface far faster. The rates aren't checked against measurements, and an error of 10 kJ/mol changes one 8-fold at 300 °C. The methods share their entropies, whose error can be tenfold too, and isn't in the spread.", "200 °C": {"log10_of_the_rate_per_s": {"ωB97M-V": -0.4, "PBE0-D3(BJ)": -3.4, "r²SCAN-D4": -5.2, "ωB97M(2)": -7.3, "CCSD(T)": -1.7}, "spread_across_methods_in_powers_of_ten": 6.9, "in_ωB97M-V": {"set_by": "the products' parting", "ΔH_kJ_per_mol": 171, "log10_of_the_prefactor_of_exp(−ΔH/RT)_per_s": 18.6}}, "300 °C": {"log10_of_the_rate_per_s": {"ωB97M-V": 2.9, "PBE0-D3(BJ)": 0.5, "r²SCAN-D4": -1.1, "ωB97M(2)": -2.8, "CCSD(T)": 1.8}, "spread_across_methods_in_powers_of_ten": 5.7, "in_ωB97M-V": {"set_by": "the products' parting", "ΔH_kJ_per_mol": 171, "log10_of_the_prefactor_of_exp(−ΔH/RT)_per_s": 18.5}}, "400 °C": {"log10_of_the_rate_per_s": {"ωB97M-V": 5.2, "PBE0-D3(BJ)": 3.1, "r²SCAN-D4": 1.8, "ωB97M(2)": 0.4, "CCSD(T)": 4.3}, "spread_across_methods_in_powers_of_ten": 4.8, "in_ωB97M-V": {"set_by": "the products' parting", "ΔH_kJ_per_mol": 170, "log10_of_the_prefactor_of_exp(−ΔH/RT)_per_s": 18.4}}}, "species": [{"species": "Fe(chd)(CO)3", "name": "tricarbonyl(1,3-cyclohexadiene)iron", "formula": "C9H8FeO3", "spin": "singlet", "spins_tried": ["singlet", "triplet"], "starts_relaxed": {"by the learned potential": 30, "by DFT, until clearly higher": 4}, "in_PBE0-D3(BJ)": {"bonds_to_the_centre": [{"ligand": "chd", "count": 1, "binds": "by 4 of its 4 possible donor atoms", "distances_Å": {"Fe–C": [2.032, 2.033, 2.086, 2.087]}, "sum_of_those_bonds'_orders": 1.46, "ligand's_intrinsic_charge_e": -0.31}, {"ligand": "CO", "count": 1, "distances_Å": {"Fe–C": 1.754}, "bond_order": 0.81, "relaxed_force_constant_N_per_m": 339, "ligand's_intrinsic_charge_e": -0.11}, {"ligand": "CO", "count": 2, "distances_Å": {"Fe–C": 1.77}, "bond_order": 0.85, "relaxed_force_constant_N_per_m": 305, "ligand's_intrinsic_charge_e": -0.11}], "angles_degrees": {"C–Fe–C": [93, 101], "C–Fe–chd": [116, 121]}, "centre's_charge_e": {"intrinsic": 0.64, "Bader": 0.75}, "dipole_moment_D": 2.62, "highest_filled_level_eV": -6.68, "orbital_gap_eV": 6.1, "zero_point_energy_kJ_per_mol": 400.9, "entropy_at_298_K_J_per_mol_K": 449, "strongest_harmonic_infrared_bands_[cm⁻¹,km/mol]": [[604, 80], [660, 98], [672, 144], [2093, 1827], [2150, 792]], "atoms_Å": "Fe 0.000 0.000 0.000; C 1.167 2.296 1.483; C -0.291 2.688 1.233; C -0.861 1.899 0.081; C -0.091 1.706 -1.100; C 1.251 1.345 -0.870; C 1.605 1.235 0.504; H 1.826 3.165 1.389; H 1.298 1.925 2.501; H -0.375 3.757 1.012; H -0.896 2.514 2.125; H -1.934 1.987 -0.053; H -0.516 1.707 -2.096; H 1.908 1.055 -1.680; H 2.564 0.776 0.719; C -0.376 -0.323 1.682; O -0.609 -0.486 2.787; C 1.046 -1.378 -0.375; O 1.744 -2.251 -0.597; C -1.409 -0.718 -0.797; O -2.335 -1.155 -1.298"}}, {"species": "Fe(chd)(CO)2", "name": "dicarbonyl(1,3-cyclohexadiene)iron", "formula": "C8H8FeO2", "spin": "singlet", "spins_tried": ["singlet", "triplet"], "electronic_energies_of_other_low_spins_over_this_one_kJ_per_mol": {"triplet": {"ωB97M-V": 1.7, "PBE0-D3(BJ)": -6.3, "r²SCAN-D4": 27.0, "ωB97M(2)": 130.7}}, "starts_relaxed": {"by the learned potential": 50, "by DFT, until clearly higher": 5}, "in_PBE0-D3(BJ)": {"bonds_to_the_centre": [{"ligand": "chd", "count": 1, "binds": "by 4 of its 4 possible donor atoms", "distances_Å": {"Fe–C": [1.991, 2.007, 2.03, 2.091]}, "sum_of_those_bonds'_orders": 1.73, "ligand's_intrinsic_charge_e": -0.38}, {"ligand": "CO", "count": 1, "distances_Å": {"Fe–C": 1.764}, "bond_order": 0.95, "relaxed_force_constant_N_per_m": 294, "ligand's_intrinsic_charge_e": -0.13}, {"ligand": "CO", "count": 1, "distances_Å": {"Fe–C": 1.749}, "bond_order": 0.94, "relaxed_force_constant_N_per_m": 329, "ligand's_intrinsic_charge_e": -0.14}], "angles_degrees": {"C–Fe–C": [99], "C–Fe–chd": [122, 123]}, "centre's_charge_e": {"intrinsic": 0.65, "Bader": 0.76}, "dipole_moment_D": 2.41, "highest_filled_level_eV": -6.45, "orbital_gap_eV": 4.09, "zero_point_energy_kJ_per_mol": 375.1, "entropy_at_298_K_J_per_mol_K": 417, "strongest_harmonic_infrared_bands_[cm⁻¹,km/mol]": [[577, 57], [639, 58], [2062, 1111], [2113, 917], [3038, 72]], "atoms_Å": "Fe 0.000 0.000 0.000; C 1.943 -2.006 -0.801; C 1.887 -0.978 -1.939; C 0.598 -0.193 -1.890; C -0.643 -0.888 -1.681; C -0.578 -1.837 -0.642; C 0.667 -1.981 0.011; H 2.793 -1.811 -0.146; H 2.091 -3.014 -1.204; H 2.729 -0.285 -1.871; H 1.975 -1.470 -2.915; H 0.565 0.671 -2.547; H -1.571 -0.645 -2.179; H -1.489 -2.265 -0.234; H 0.676 -2.564 0.927; C -0.780 1.546 -0.338; O -1.257 2.548 -0.611; C 1.462 0.596 0.754; O 2.480 0.968 1.119"}}, {"species": "CO", "name": "carbon monoxide", "formula": "CO", "smiles": "[C-]#[O+]", "spin": "singlet"}], "notes_on_the_results": {"doubts": ["The methods disagree on the spin of Fe(chd)(CO)2: the triplet is lower in PBE0-D3(BJ). Every value is for the singlet.", "CCSD(T) is unsure for Fe(chd)(CO)3, whose T1 diagnostic is 0.047.", "CCSD(T) is unsure for Fe(chd)(CO)2, whose T1 diagnostic is 0.060."]}, "run_times": ["search over shapes, conformers and spins, with the learned potential OrbMol-v2, 3 runs (2 to 21 atoms): 11 to 226 s each on 4 vCPUs (AMD EPYC, Intel Xeon).", "PBE0-D3(BJ) relaxations and vibrations, in our DFT code, 2 runs (19 to 21 atoms): 1,432 to 2,694 s each on 8 vCPUs (AMD EPYC).", "single points in four functionals, with PBE0's charges and bond orders, in our DFT code, 3 runs (19 to 21 atoms): 322 to 1,082 s each on 8 vCPUs (AMD EPYC).", "PBE0-D3(BJ) relaxations and vibrations, in our DFT code (2 atoms): 6 s on 4 vCPUs (AMD EPYC).", "single points in four functionals, with PBE0's charges and bond orders, in our DFT code (2 atoms): 9 s on 4 vCPUs (AMD EPYC).", "CCSD(T) in a triple-zeta basis, and MP2 in a quadruple-zeta one, in our DFT code (21 atoms): 45 s on one H200.", "CCSD(T) in a triple-zeta basis, and MP2 in a quadruple-zeta one, in our DFT code (19 atoms): 1,305 s on 32 vCPUs (AMD EPYC).", "CCSD(T) in a triple-zeta basis, and MP2 in a quadruple-zeta one, in our DFT code (2 atoms): 3 s on 4 vCPUs (AMD EPYC).", "PBE0-D3(BJ) single points of the two unrelaxed fragments, in our DFT code (19 atoms): 100 s on 8 vCPUs (AMD EPYC)."]}